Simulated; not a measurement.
{"formula": "Cs2HfF6", "space_group": "P-3m1", "property": "the optical frequencies, with the atoms that move in each", "method": {"name": "lattice dynamics at Γ, starting from the crystal as relaxed in rVV10", "program": "VASP 6.6.1", "run_in": "rVV10", "as_run": ["VASP calculated the vibrations at Γ from displacements in rVV10, for the relaxed crystal."], "in_general": "The harmonic frequencies at the zone centre of the primitive cell are calculated in the ground state's own method and magnetic order, for a metal or an insulator. They leave out the longitudinal shift, anharmonicity and the rest of the zone, so they can't show that a crystal is stable. Against 15 or more crystals' measurements, r²SCAN's and HSE06's highest frequency was typically 2 or 3% off, more if soft. Our DFT code gives the force constants, or VASP the forces on displaced atoms, from which our own scripts take them. The scripts impose the crystal's symmetry and the acoustic sum rule, and find the modes."}, "notes": ["VASP calculated the vibrations at Γ from displacements in rVV10, for the relaxed crystal."], "structure": {"cell": {"a": 6.37, "c": 4.934}, "sites": [["Cs", "2d", "1/3", "2/3", 0.3025], ["Hf", "1a", 0, 0, 0], ["F", "6i", 0.1537, 0.8463, 0.7734]], "relaxed_in": "rVV10", "starting_structure": "a measured one from the Crystallography Open Database"}, "values": {"lowest_optical_vibration_at_Γ_in_cm⁻¹": 63, "highest_vibration_at_Γ_without_the_longitudinal_shift_in_cm⁻¹": 569}, "notes_on_the_results": {"notes": ["Optical vibrations at Γ in cm⁻¹, each with the element that has the largest share of its kinetic energy: 63 (100% Cs), 69 (×2, 54% Cs), 73 (100% F), 75 (52% Cs), 83 (×2, 54% F), 86 (×2, 52% Cs), 141 (×2, 100% F), 156 (100% F), 158 (76% F), 195 (×2, 73% F), 229 (×2, 100% F), 242 (100% F), 459 (87% F), 465 (×2, 84% F), 467 (×2, 100% F), 569 (100% F). In a polar crystal these are the transverse frequencies.", "Each element's frequency in cm⁻¹, if one of its atoms moved in every primitive cell, all in step, with the other atoms held, as a root mean square over sites and directions: Cs 66, Hf 206 and F 301. The root mean square of all the frequencies at Γ, with the three acoustic ones as zero, is 257 cm⁻¹."]}, "run_times": {"this_calculation": ["VASP, rVV10 forces in one displaced cell for Γ phonons, 7 runs (9 atoms, 60 k-points): 80 s to 2.2 min each on 16 vCPUs, summing to 12 min."]}}